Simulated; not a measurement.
{"formula": "Zr2TiPdN", "space_group": "P4/mmm", "property": "plasma frequency and Fermi velocity", "method": {"name": "r²SCAN", "program": "The DFT code and BoltzTraP2 26.3.1", "known_error": "In our tests on 28 metals, its plasma frequencies missed the measured ones by 13% in the median and were mostly too high, most of all in the magnets Fe and FeSn, at 1.7 and 2.6 times the measured."}, "notes": ["BoltzTraP2 interpolated the bands from 1518 irreducible k-points. The sums over the Fermi surface are at 300 K, without spin–orbit coupling. The plasma frequency is Drude's, unscreened. All electrons are taken to have one mean free path λ, which isn't calculated. Correlations that make electrons heavier are left out.", "These are the figures of the magnetic order that is given, and can change much with that order.", "The remaining notes are on the crystal's structure and ground state.", "r²SCAN can give a metal moments that are too large, or that the real one lacks, and can choose the wrong order."], "values": {"plasma_frequency_eV": 3.96, "rms_fermi_velocity_1e5_m_per_s": 3.71, "resistivity_times_mean_free_path_1e-16_ohm_m2": 13.0, "lowest_plasma_frequency_eV": 3.91, "highest_plasma_frequency_eV": 4.05, "resistivity_times_mean_free_path_along_best_axis_1e-16_ohm_m2": 11.3, "resistivity_times_mean_free_path_along_worst_axis_1e-16_ohm_m2": 14.0, "spin_polarisation_of_current_percent": -11}, "structure": {"cell": {"a": 4.471, "c": 4.039}, "sites": [["Zr", "2e", 0, 0.5, 0.5], ["Ti", "1a", 0, 0, 0], ["Pd", "1c", 0.5, 0.5, 0], ["N", "1b", 0, 0, 0.5]], "relaxed_in": "r²SCAN", "starting_structure": "a calculated one from the Alexandria database"}, "ground_state": {"method": "r²SCAN", "program": "dft", "energy_above_hull_meV_per_atom": 93, "magnetic_order": "ferromagnetic"}, "notes_on_the_results": {"notes": ["The plasma frequency is 3.91 eV in the ab plane and 4.05 along c, with a root mean square of 3.96.", "The resistivity times λ is 14.0 × 10⁻¹⁶ Ω m² in the ab plane and 11.3 along c, with a harmonic mean of 13.0.", "The mean plasma frequency is 2.64 eV for the majority spin and 2.95 eV for the minority spin, which add in squares. In these sums the two spins have 0.32 and 0.39 states per eV and atom, with root-mean-square velocities of 3.68 and 3.73 × 10⁵ m/s. With one relaxation time, the current's spin polarisation is 11%, in favour of the minority spin."]}, "run_times": {"this_property": ["r²SCAN single point with band energies (5 atoms, 1,024 k-points, bands at 100 k-points, spin-polarised): 23 s on 4 vCPUs (AMD EPYC).", "r²SCAN single point with band energies, 7 runs (5 atoms, 1,024 k-points, spin-polarised): from 11 s (bands at 576 k-points) to 15 s (bands at 320 k-points) on 16 vCPUs (AMD EPYC), summing to 93 s.", "BoltzTraP2, band interpolation and Boltzmann transport, 4 runs (5 atoms, 11 bands): from 8 s (100 irreducible k-points) to 28 s (1,518 irreducible k-points) on 4 vCPUs (AMD EPYC), summing to 59 s.", "Together these used 30 vCPU-minutes."]}}